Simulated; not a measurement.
{"formula": "KPt2Se3", "space_group": "R-3m", "property": "Seebeck coefficient against doping and temperature", "of": {"carriers": "holes"}, "method": {"name": "Boltzmann equation at a constant relaxation time, on HSE06's bands with spin–orbit coupling, as our own script fitted them to its levels and r²SCAN's", "program": "The DFT code and BoltzTraP2 26.3.1", "known_error": "In our tests on 16 doped crystals with gaps under 1 eV in r²SCAN, it missed 66 measured coefficients by 20 μV/K in the median, and nine in ten by under 70."}, "notes": ["BoltzTraP2 interpolated the bands from 150 k-points that symmetry leaves distinct, and misses further points near the edges by about 1 meV.", "Each mass is that of one parabolic band with as many holes and the same conductivity or Seebeck coefficient.", "The values without an axis are for grains of all orientations side by side.", "While one sign of carrier conducts, the coefficient depends on how the relaxation time changes with energy, and not on its length. The second set of values has scattering in proportion to the density of states, which in doped crystals missed measurements by more, nearly always falling short, and sometimes had the wrong sign.", "The highest power factor is sought among the dopings of 10¹⁷ to 10²¹ per cm³ that give the coefficient the carriers' own sign, and leave the Fermi level within 0.5 eV of the gap.", "Doping only moves the Fermi level in the static crystal's bands, which is crude at 10²¹ per cm³. Phonon drag and polarons are left out, and whether the crystal can be so doped or so heated isn't calculated.", "The remaining notes are on the crystal's structure and ground state.", "With spin–orbit coupling a gap in r²SCAN+rVV10 is usually too narrow, so it needn't be nearer the real one than the gap without."], "caution": "Some of these results are doubtful; see the notes after them.", "values": {"net_doping_per_cm3": [1e+18, 1e+19, 1e+20, 1e+21], "seebeck_coefficient_microvolt_per_K": {"300 K": [584, 387, 200, 66], "600 K": [682, 484, 289, 115], "900 K": [730, 536, 339, 153]}, "seebeck_coefficient_with_scattering_by_density_of_states_microvolt_per_K": {"300 K": [516, 320, 137, 11], "600 K": [612, 414, 220, 57], "900 K": [653, 474, 278, 102]}, "seebeck_coefficient_by_axis_microvolt_per_K": {"a": {"300 K": [590, 393, 208, 77], "600 K": [696, 498, 303, 130], "900 K": [745, 551, 354, 168]}, "c": {"300 K": [573, 376, 186, 36], "600 K": [650, 452, 255, 65], "900 K": [684, 489, 291, 92]}}, "conductivity_over_relaxation_time_1e18_per_ohm_m_s": {"300 K": [0.029, 0.29, 2.7, 19], "600 K": [0.021, 0.21, 2.0, 16], "900 K": [0.016, 0.16, 1.6, 13]}, "conductivity_over_relaxation_time_by_axis_1e18_per_ohm_m_s": {"a": {"300 K": [0.028, 0.28, 2.7, 21], "600 K": [0.022, 0.22, 2.2, 18], "900 K": [0.018, 0.18, 1.8, 16]}, "c": {"300 K": [0.031, 0.31, 2.8, 15], "600 K": [0.019, 0.19, 1.8, 11], "900 K": [0.012, 0.12, 1.2, 7.8]}}, "undoped_seebeck_coefficient_microvolt_per_K": {"900 K": -533}, "undoped_seebeck_coefficient_with_scattering_by_density_of_states_microvolt_per_K": {"900 K": -781}, "undoped_seebeck_coefficient_by_axis_microvolt_per_K": {"a": {"900 K": -548}, "c": {"900 K": -480}}, "undoped_conductivity_over_relaxation_time_1e18_per_ohm_m_s": {"900 K": 0.0019}, "undoped_conductivity_over_relaxation_time_by_axis_1e18_per_ohm_m_s": {"a": {"900 K": 0.0022}, "c": {"900 K": 0.0012}}, "undoped_carriers_of_each_sign_per_cm3": {"900 K": 2.3e+16}, "fermi_level_below_the_valence_band_top_eV": {"300 K": [-0.11, -0.05, 0.02, 0.14], "600 K": [-0.29, -0.17, -0.05, 0.11], "900 K": [-0.49, -0.32, -0.13, 0.07]}, "conductivity_mass_in_electron_masses": {"300 K": [0.98, 0.98, 1.0, 1.5], "600 K": [1.3, 1.3, 1.4, 1.8], "900 K": [1.8, 1.8, 1.8, 2.2]}, "seebeck_mass_in_electron_masses": {"300 K": [2.0, 2.0, 2.1, 2.3], "600 K": [2.2, 2.2, 2.2, 2.1], "900 K": [2.1, 2.1, 2.1, 2.1]}, "highest_power_factor_over_relaxation_time_1e10_W_per_m_K2_s": {"300 K": 12, "600 K": 24, "900 K": 31}, "doping_at_that_power_factor_per_cm3": {"300 K": 2e+20, "600 K": 4e+20, "900 K": 7e+20}, "seebeck_coefficient_at_that_power_factor_microvolt_per_K": {"300 K": 140, "600 K": 171, "900 K": 179}, "gap_of_these_bands_eV": 1.44}, "structure": {"cell": {"a": 7.38, "c": 18.988}, "sites": [["K", "6c", 0, 0, 0.2008], ["Pt", "3a", 0, 0, 0], ["Pt", "9e", 0.5, 0, 0], ["Se", "18h", 0.1626, 0.8374, 0.6003]], "relaxed_in": "r²SCAN+rVV10", "starting_structure": "a calculated one from the Materials Project"}, "ground_state": {"method": "r²SCAN+rVV10", "program": "dft", "energy_above_hull_meV_per_atom": 0, "magnetic_order": "none"}, "notes_on_the_results": {"notes": ["The bands are r²SCAN's, corrected by a fit to HSE06's own levels at 34 k-points. Near the edges the fit misses a point that is left out of it by about 5 meV, on average.", "The bands have a gap of 1.44 eV, against a gap of 0.91 eV in r²SCAN with spin–orbit coupling.", "Within 0.3 eV of their top, the valence bands have maxima at the zone-boundary point k = (0, 0.5, 1) (3 valleys). Here k is in the reciprocal axes of the conventional cell. Valleys with a barrier of under 15 meV between them count as one.", "At 900 K and light doping, the undoped crystal's own electrons and holes shrink the second set's values, which then hang on the gap.", "The undoped values hang on the gap, and the coefficient above all on the assumption that electrons and holes have the same relaxation time. At 900 K they hold only for a perfect crystal, since a real one's defects can outnumber so few carriers. At 300 and 600 K the gap is too wide for the sums to give them.", "The remaining notes are on the crystal's structure and ground state.", "At its size, the gap in r²SCAN+rVV10 is typically 20 to 40% too narrow, by our tests, and can be under half the real one."]}, "run_times": {"this_property": ["r²SCAN single point, 2 runs (12 atoms): 7 s (3×3×3 k-mesh) and 13 s (5×5×5 k-mesh) on 4 vCPUs (AMD EPYC).", "r²SCAN single point with band energies, 2 runs (12 atoms, 3×3×3 k-mesh): 8 s (bands at 6 k-points) and 18 s (bands at 33 k-points) on 4 vCPUs (AMD EPYC).", "r²SCAN+SOC single point with band energies, 6 runs (12 atoms, 3×3×3 k-mesh): from 7 s (bands at 7 k-points) to 48 s (bands at 46 k-points) on 16 vCPUs, summing to 2.4 min.", "r²SCAN+SOC single point with band energies (12 atoms, 3×3×3 k-mesh, bands at 4 k-points): 38 s on 4 vCPUs (Intel Xeon).", "Gaussian-process model of a hybrid's correction to the bands, 3 runs: 1 to 2 s each on 4 vCPUs (AMD EPYC), summing to 5 s.", "HSE06+SOC single point with band energies, 4 runs (12 atoms, 16 k-points, light settings): from 56 s to 3.2 min (both of those: bands at 6 k-points) on 32 vCPUs, summing to 9.3 min.", "BoltzTraP2, band interpolation and Boltzmann transport (12 atoms, 10 bands, 150 irreducible k-points): 4 s on 4 vCPUs (AMD EPYC).", "BoltzTraP2, band interpolation and search for valleys (12 atoms, 10 bands, 150 irreducible k-points): 3 s on 4 vCPUs (AMD EPYC).", "Together these used 5.7 vCPU-hours."]}}